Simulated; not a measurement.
{"formula": "Ba3RhAg2", "space_group": "Pnma", "property": "plasma frequency and Fermi velocity", "method": {"name": "r²SCAN", "program": "The DFT code and BoltzTraP2 26.3.1", "known_error": "In our tests on 28 metals, its plasma frequencies missed the measured ones by 13% in the median and were mostly too high, most of all in the magnets Fe and FeSn, at 1.7 and 2.6 times the measured."}, "notes": ["BoltzTraP2 interpolated the bands from 2260 irreducible k-points. The sums over the Fermi surface are at 300 K, without spin–orbit coupling. The plasma frequency is Drude's, unscreened. All electrons are taken to have one mean free path λ, which isn't calculated. Correlations that make electrons heavier are left out."], "structure": {"cell": {"a": 13.41, "b": 4.638, "c": 13.176}, "sites": [["Ba", "4c", 0.0474, 0.25, 0.1314], ["Ba", "4c", 0.2365, 0.25, 0.7948], ["Ba", "4c", 0.3863, 0.25, 0.0488], ["Rh", "4c", 0.1259, 0.25, 0.3681], ["Ag", "4c", 0.2975, 0.25, 0.4893], ["Ag", "4c", 0.484, 0.25, 0.8131]], "relaxed_in": "r²SCAN", "starting_structure": "a calculated one from the Alexandria database"}, "values": {"plasma_frequency_eV": 1.71, "rms_fermi_velocity_1e5_m_per_s": 2.49, "resistivity_times_mean_free_path_1e-16_ohm_m2": 44.2, "lowest_plasma_frequency_eV": 1.61, "highest_plasma_frequency_eV": 1.83, "resistivity_times_mean_free_path_along_best_axis_1e-16_ohm_m2": 40.5, "resistivity_times_mean_free_path_along_worst_axis_1e-16_ohm_m2": 46.7}, "ground_state": {"method": "r²SCAN", "program": "dft", "energy_above_hull_meV_per_atom": 17, "magnetic_order": "none"}, "notes_on_the_results": {"notes": ["The plasma frequency is 1.83 eV along b, 1.70 along a and 1.61 along c, with a root mean square of 1.71. On their own k-mesh, these sums have 0.62 states per eV and atom at the Fermi level.", "The resistivity times λ is 40.5 × 10⁻¹⁶ Ω m² along b, 45.8 along a and 46.7 along c, with a harmonic mean of 44.2."]}, "run_times": {"this_property": ["r²SCAN single point with band energies, 15 runs (24 atoms, 81 k-points): from 31 s (bands at 60 k-points) to 5.8 min (bands at 565 k-points) on 16 vCPUs, summing to 48 min.", "BoltzTraP2, band interpolation and Boltzmann transport, 6 runs (24 atoms, 10 bands): from 2 s (24 irreducible k-points) to 37 s (2,260 irreducible k-points) on 4 vCPUs (AMD EPYC), summing to 54 s.", "Together these used 13 vCPU-hours."]}}